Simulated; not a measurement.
{"formula": "Y3NbCo8", "space_group": "R3m", "property": "orbital make-up of the electronic states", "method": {"name": "r²SCAN, with Löwdin's projections of the states", "program": "our DFT code", "known_error": "In our tests on 61 crystals, our DFT code and VASP agreed within 0.05 eV on a centre and 1 point on a share nine times in ten, but another choice of orbitals often changes a share by 10 to 60% of itself, and typically moves a centre by 0.1 eV, or by 0.3 for an early metal's d and 0.7 for a metal's p."}, "notes": ["Our DFT code projects the states on free atoms' orbitals, made orthogonal by Löwdin's method, and our own script averages over energy, so counts and shares are approximate.", "A shell's centre is the mean energy of the middle 80% of its filled states, over all its element's atoms, and its marks are the means around their 10% and 90% points. Its count includes its share of the bonds, so a formally empty shell has one too.", "Energies are from the Fermi level, and states are counted down to −12 eV, or −17 for Y 4d and Nb 4d. A shell may have gaps between its marks, so its centre is a mean and needn't be a level. Weight in a distant band can pull a mark far out, and the centre too.", "Densities of states are of both spins, and are converged to about 5%, except beside narrow peaks and in dips. Those at the Fermi level are averaged over about 0.1 eV, so beside a steep edge they take in its tail.", "The rest of the states lies in shells that aren't named, such as most elements' outer s, or in no orbital, as between the atoms. Most metals' empty p shells aren't projected on, so their neighbours' counts and shares take in part of that weight.", "The d shell of Y is wide enough to take in part of the neighbours' states, so its weight in the filled states and at the Fermi level can be too high.", "The remaining notes are on the crystal's structure and ground state.", "r²SCAN puts the magnetic metals Cr, Fe and Co too low in energy beside many of their compounds, so one that has been made can seem unstable, most of all where that element is among its competing phases.", "r²SCAN can give a metal moments that are too large, or that the real one lacks, and can choose the wrong order."], "caution": "The crystal's structure or ground state is in some doubt; see the notes after the results.", "values": {"filled_shells": {"Y 4d": {"electrons_per_atom": 2.4, "centre_eV": -2.54, "lower_mark_eV": -4.7, "upper_mark_eV": -0.7}, "Nb 4d": {"electrons_per_atom": 4.3, "centre_eV": -2.48, "lower_mark_eV": -4.4, "upper_mark_eV": -0.5}, "Co 3d": {"electrons_per_atom": 7.8, "centre_eV": -2.29, "lower_mark_eV": -3.8, "upper_mark_eV": -0.7}}, "states_at_the_fermi_level_per_eV_per_atom": 0.84, "mean_states_per_eV_per_atom_in_ranges_from_the_fermi_level": {"−1.5 to 0 eV": 1.12, "−0.3 to 0 eV": 1.06, "0 to 0.3 eV": 0.69, "0 to 1.5 eV": 1.11}, "shares_at_the_fermi_level_percent": {"Co 3d": 67, "Nb 4d": 10, "Y 4d": 10, "the rest": 13}, "states_at_the_fermi_level_per_eV_per_atom_of_its_element": {"Y 4d": 0.33, "Nb 4d": 1.01, "Co 3d": 0.85}}, "structure": {"cell": {"a": 4.999, "c": 24.438}, "sites": [["Y", "3a", 0, 0, 0], ["Y", "3a", 0, 0, 0.1261], ["Y", "3a", 0, 0, 0.5014], ["Nb", "3a", 0, 0, 0.6247], ["Co", "3a", 0, 0, 0.3131], ["Co", "3a", 0, 0, 0.8123], ["Co", "9b", 0.1643, 0.8357, 0.8993], ["Co", "9b", 0.1688, 0.8312, 0.3932]], "relaxed_in": "r²SCAN", "starting_structure": "a calculated one from the Alexandria database"}, "ground_state": {"method": "r²SCAN", "program": "our DFT code", "energy_above_hull_meV_per_atom": 116, "magnetic_order": "ferrimagnetic", "kind_of_order_is_decided_in_this_method": false}, "notes_on_the_results": {"notes": ["Within 1.5 eV of the Fermi level the density of states, per eV and atom and averaged over about 0.1 eV, is highest (1.90) at the lower end of that range. Within 1.5 eV of the Fermi level it is lowest (0.65) at +0.15 eV.", "The remaining notes are on the crystal's structure and ground state.", "The magnetic order is undecided, since the lowest states are too close to rank with confidence."]}, "run_times": {"this_property": ["Our DFT code, r²SCAN single point with density of states (12 atoms, 8×8×8 k-mesh, 16×16×16 k-mesh for the density of states, spin-polarised): 5.0 min on 16 vCPUs (Intel Xeon)."]}}